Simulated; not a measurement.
{"formula": "Sr6SnO8", "space_group": "Fm-3m", "property": "refractive index and optical absorption", "method": {"name": "r²SCAN by independent particles, moved to HSE06's gap, without excitons, local fields, phonons or spin–orbit coupling", "program": "dft", "known_error": "In our tests on 54 crystals with direct gaps over 1.2 eV, it missed the refractive index measured below the gap by 3% on average, while Abbe numbers were about a quarter too high, and absorption near the edge was often only half the measured."}, "notes": ["The onsets share the error of HSE06's gap. In our tests on 31 oxides and halides of Zn, Cd, Ga, In, Ge, Sn or Sb, HSE06's gap was nearly always narrower than the measured one, by 0.55 eV on average.", "The remaining notes are on the crystal's structure and ground state.", "The gap in r²SCAN is typically 20 to 30% too narrow, by our tests."], "structure": {"cell": {"a": 10.135}, "sites": [["Sr", "24d", 0, 0.25, 0.25], ["Sn", "4a", 0, 0, 0], ["O", "8c", 0.25, 0.25, 0.25], ["O", "24e", 0.2105, 0, 0]], "relaxed_in": "r²SCAN", "starting_structure": "a calculated one, made by putting other elements into a structure from the Materials Project or the Crystallography Open Database and relaxing it with the learned potential PET-OMat"}, "values": {"refractive_index_at_long_wavelengths": 1.79, "electronic_permittivity": 3.21, "refractive_index_at_589_nm": 1.82, "abbe_number": 34, "onset_of_direct_absorption_at_1_per_μm_eV": 4.06, "onset_above_band_gap_eV": 0.1, "onset_of_direct_absorption_at_10_per_μm_eV": 5.64, "direct_absorption_at_589_nm_per_μm": 0, "efficiency_of_an_ideal_solar_cell_0.5_μm_thick_by_direct_absorption_percent": 0.0}, "ground_state": {"method": "r²SCAN", "program": "dft", "energy_above_hull_meV_per_atom": 31, "magnetic_order": "none"}, "notes_on_the_results": {"notes": ["Every transition is moved up by 1.02 eV, which makes the least direct gap 4.05 eV, as in HSE06. The band gap in HSE06 is 3.97 eV, and without phonons nothing is absorbed between the two.", "The transition across r²SCAN's least direct gap, at Γ, is allowed: its Kane energy 2|p|²/m is 2.9 eV, as a mean over polarisations. That is summed over the 3 transitions within about 0.03 eV of the lowest.", "Up to 11 eV, the mean ε₂, smoothed, has peaks of 1.9 at 6.7 eV, 3.8 at 8.9 eV and 3.9 at 10.6 eV."]}, "run_times": {"this_property": ["HSE06 single point (15 atoms, 4×4×4 k-mesh): 14 s on 16 vCPUs (AMD EPYC).", "r²SCAN single point with independent-particle optics, 2 runs (15 atoms, 4×4×4 k-mesh): 12 s (1 k-point for the optics, 56 empty bands) and 52 s (83 empty bands) on 4 vCPUs.", "Together these used 8.0 vCPU-minutes."]}}